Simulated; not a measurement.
{"formula": "HgSe", "space_group": "F-43m", "property": "the optical frequencies, with the atoms that move in each", "method": {"name": "lattice dynamics at Γ, starting from the crystal as relaxed in r²SCAN+D4", "program": "our DFT code", "run_in": "r²SCAN+D4", "as_run": ["Our DFT code calculated the vibrations at Γ from displacements in r²SCAN+D4, for the relaxed crystal."], "in_general": "The harmonic frequencies at the zone centre of the primitive cell are calculated in the ground state's own method and magnetic order, for a metal or an insulator. They leave out the longitudinal shift, anharmonicity and the rest of the zone, so they can't show that a crystal is stable. Against 15 or more crystals' measurements, r²SCAN's and HSE06's highest frequency was typically 2 or 3% off, more if soft. Our DFT code gives the force constants, or VASP the forces on displaced atoms, from which our own scripts take them. The scripts impose the crystal's symmetry and the acoustic sum rule, and find the modes."}, "notes": ["Our DFT code calculated the vibrations at Γ from displacements in r²SCAN+D4, for the relaxed crystal."], "values": {"lowest_optical_vibration_at_Γ_in_cm⁻¹": 119, "highest_vibration_at_Γ_without_the_longitudinal_shift_in_cm⁻¹": 119}, "structure": {"cell": {"a": 6.159}, "sites": [["Hg", "4a", 0, 0, 0], ["Se", "4c", 0.25, 0.25, 0.25]], "relaxed_in": "r²SCAN+D4", "starting_structure": "a measured one from the Crystallography Open Database"}, "notes_on_the_results": {"notes": ["Optical vibrations at Γ in cm⁻¹: 119 (×3). Its kinetic energy is 72% Se and 28% Hg.", "Each element's frequency in cm⁻¹, if one of its atoms moved in every primitive cell, all in step, with the other atoms held, as a root mean square over sites and directions: Hg 63 and Se 101. The root mean square of all the frequencies at Γ, with the three acoustic ones as zero, is 84 cm⁻¹."]}, "run_times": {"this_calculation": ["Our DFT code, r²SCAN+D4 finite-difference Γ-point phonons with their ground state (2 atoms, 15×15×15 k-mesh): 13 s on 16 vCPUs (Intel Xeon)."]}}